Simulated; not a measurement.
{"series": "Ions by the loss of CO from Mo(CO)5L (L neutral), in the gas", "what_changes": "the ligand L", "about": "These values are gathered from the members' own records, and the series may have further members that aren't given here. A pair of members is compared in the methods that have both. The methods disagree on it if two put it in opposite orders, each by more than any stated margin, and it's otherwise too close to tell if one is within that margin. Signs are counted likewise. A percentage is null where the mean size is within the margin. Agreement between methods doesn't show that they're right.", "quantities": [{"quantity": "the threshold at 0 K of dissociative ionisation, in eV", "methods_and_checks": ["A threshold is the least energy that an electron has to bring for the parts at rest, with no barrier or resonance calculated, and a negative one means that the step gives out energy. Single points in PySCF, in a triple-zeta basis with diffuse functions (quadruple zeta for CCSD(T)), on ωB97X-D3(BJ) structures, with a shared spin–orbit shift and, unless the value is vertical, zero-point energy. A member may never have been made. Each ion has the lowest form that any start reached. Other isomers weren't searched for, and may lie lower. The check that follows covers only the members that are marked as within it. On 16 measured thresholds of dissociative ionisation (of halomethanes, three hydrides and three carbonyls), ωB97M-V is off by a mean of 0.25 eV (2.1%), which passes the limit of 3% that was set beforehand, as do its trends."], "members": [{"member": "e⁻ + Mo(C2H4)(CO)5 → Mo(C2H4)(CO)4⁺ + CO + 2 e⁻ (L = C2H4, ethylene)", "note": "ωB97M-V lies 0.49 eV outside the other functionals' range for this value, so the main value is unsure. In smaller compounds of transition metals where it did so, CCSD(T) usually lay towards the others.", "ωB97M-V": 8.81, "PBE0-D3(BJ)": 9.3, "r²SCAN-D4": 9.52, "B2GP-PLYP-D3(BJ)": 9.45}, {"member": "e⁻ + Mo(vtms)(CO)5 → Mo(vtms)(CO)4⁺ + CO + 2 e⁻ (L = vtms, vinyltrimethylsilane)", "note": "ωB97M-V lies 0.46 eV outside the other functionals' range for this value, so the main value is unsure. In smaller compounds of transition metals where it did so, CCSD(T) usually lay towards the others. Its own record has more doubts.", "ωB97M-V": 8.24, "PBE0-D3(BJ)": 8.7, "r²SCAN-D4": 8.9, "B2GP-PLYP-D3(BJ)": 8.82}, {"member": "e⁻ + Mo(C2Me2)(CO)5 → Mo(C2Me2)(CO)4⁺ + CO + 2 e⁻ (L = C2Me2, 2-butyne)", "note": "ωB97M-V lies 0.39 eV outside the other functionals' range for this value, so the main value is unsure. In smaller compounds of transition metals where it did so, CCSD(T) usually lay towards the others.", "ωB97M-V": 7.92, "PBE0-D3(BJ)": 8.31, "r²SCAN-D4": 8.51, "B2GP-PLYP-D3(BJ)": 8.44}, {"member": "e⁻ + Mo(CO)6 → Mo(CO)5⁺ + CO + 2 e⁻ (L = CO, carbonyl)", "note": "ωB97M-V lies 0.61 eV outside the other functionals' range for this value, so the main value is unsure. In smaller compounds of transition metals where it did so, CCSD(T) usually lay towards the others.", "ωB97M-V": 9.43, "PBE0-D3(BJ)": 10.04, "r²SCAN-D4": 10.24, "B2GP-PLYP-D3(BJ)": 10.17}, {"member": "e⁻ + Mo(CO)5(N2) → Mo(CO)4(N2)⁺ + CO + 2 e⁻ (L = N2, dinitrogen)", "note": "ωB97M-V lies 0.63 eV outside the other functionals' range for this value, so the main value is unsure. In smaller compounds of transition metals where it did so, CCSD(T) usually lay towards the others.", "ωB97M-V": 9.17, "PBE0-D3(BJ)": 9.8, "r²SCAN-D4": 10.03, "B2GP-PLYP-D3(BJ)": 9.94}, {"member": "e⁻ + Mo(CO)5(CNMe) → Mo(CO)4(CNMe)⁺ + CO + 2 e⁻ (L = CNMe, methyl isocyanide)", "note": "ωB97M-V lies 0.59 eV outside the other functionals' range for this value, so the main value is unsure. In smaller compounds of transition metals where it did so, CCSD(T) usually lay towards the others.", "ωB97M-V": 8.58, "PBE0-D3(BJ)": 9.18, "r²SCAN-D4": 9.35, "B2GP-PLYP-D3(BJ)": 9.31}, {"member": "e⁻ + Mo(CO)5(PF3) → Mo(CO)4(PF3)⁺ + CO + 2 e⁻ (L = PF3, trifluorophosphine)", "note": "ωB97M-V lies 0.55 eV outside the other functionals' range for this value, so the main value is unsure. In smaller compounds of transition metals where it did so, CCSD(T) usually lay towards the others.", "ωB97M-V": 9.56, "PBE0-D3(BJ)": 10.11, "r²SCAN-D4": 10.25, "B2GP-PLYP-D3(BJ)": 10.26}, {"member": "e⁻ + Mo(CO)5(PH3) → Mo(CO)4(PH3)⁺ + CO + 2 e⁻ (L = PH3, phosphine)", "note": "ωB97M-V lies 0.55 eV outside the other functionals' range for this value, so the main value is unsure. In smaller compounds of transition metals where it did so, CCSD(T) usually lay towards the others.", "ωB97M-V": 8.93, "PBE0-D3(BJ)": 9.48, "r²SCAN-D4": 9.64, "B2GP-PLYP-D3(BJ)": 9.64}, {"member": "e⁻ + Mo(CO)5(PMe3) → Mo(CO)4(PMe3)⁺ + CO + 2 e⁻ (L = PMe3, trimethylphosphine)", "note": "ωB97M-V lies 0.48 eV outside the other functionals' range for this value, so the main value is unsure. In smaller compounds of transition metals where it did so, CCSD(T) usually lay towards the others.", "ωB97M-V": 8.59, "PBE0-D3(BJ)": 9.07, "r²SCAN-D4": 9.22, "B2GP-PLYP-D3(BJ)": 9.27}, {"member": "e⁻ + Mo(CO)5(NMe3) → Mo(CO)4(NMe3)⁺ (rearranged) + CO + 2 e⁻ (L = NMe3, trimethylamine)", "note": "Mo(CO)4(NMe3)⁺ has 1 new Mo–H contact at a bonding distance (2.12 Å). So this value isn't comparable with an intact ion's. ωB97M-V lies 0.50 eV outside the other functionals' range for this value, so the main value is unsure. In smaller compounds of transition metals where it did so, CCSD(T) usually lay towards the others.", "ωB97M-V": 8.24, "PBE0-D3(BJ)": 8.74, "r²SCAN-D4": 8.92, "B2GP-PLYP-D3(BJ)": 8.9}, {"member": "e⁻ + Mo(CO)5(py) → Mo(CO)4(py)⁺ + CO + 2 e⁻ (L = py, pyridine)", "note": "ωB97M-V lies 0.55 eV outside the other functionals' range for this value, so the main value is unsure. In smaller compounds of transition metals where it did so, CCSD(T) usually lay towards the others.", "ωB97M-V": 8.2, "PBE0-D3(BJ)": 8.75, "r²SCAN-D4": 8.94, "B2GP-PLYP-D3(BJ)": 8.91}, {"member": "e⁻ + Mo(CO)5(OH2) → Mo(CO)4(OH2)⁺ + CO + 2 e⁻ (L = OH2, aqua)", "note": "ωB97M-V lies 0.56 eV outside the other functionals' range for this value, so the main value is unsure. In smaller compounds of transition metals where it did so, CCSD(T) usually lay towards the others.", "ωB97M-V": 8.46, "PBE0-D3(BJ)": 9.03, "r²SCAN-D4": 9.24, "B2GP-PLYP-D3(BJ)": 9.17}, {"member": "e⁻ + Mo(CO)5(SMe2) → Mo(CO)4(SMe2)⁺ + CO + 2 e⁻ (L = SMe2, dimethyl sulfide)", "note": "ωB97M-V lies 0.48 eV outside the other functionals' range for this value, so the main value is unsure. In smaller compounds of transition metals where it did so, CCSD(T) usually lay towards the others.", "ωB97M-V": 8.46, "PBE0-D3(BJ)": 8.95, "r²SCAN-D4": 9.08, "B2GP-PLYP-D3(BJ)": 9.14}], "agreement": {"margin": 0.05, "all methods": {"on_each_member's_sign": {"agree": 13, "disagree": 0}, "on_each_pair's_order": {"agree": 71, "disagree": 0, "too_close_to_tell": 7}}, "PBE0-D3(BJ) against ωB97M-V": {"on_each_member's_sign": {"agree": 13, "disagree": 0}, "on_each_pair's_order": {"agree": 72, "disagree": 0, "too_close_to_tell": 6}, "mean_difference": 0.528, "mean_absolute_difference_as_percent_of_the_mean_size": 6.1, "mean_absolute_difference_in_changes_between_members_as_percent_of_their_mean_size": 13.6}, "r²SCAN-D4 against ωB97M-V": {"on_each_member's_sign": {"agree": 13, "disagree": 0}, "on_each_pair's_order": {"agree": 71, "disagree": 0, "too_close_to_tell": 7}, "mean_difference": 0.712, "mean_absolute_difference_as_percent_of_the_mean_size": 8.2, "mean_absolute_difference_in_changes_between_members_as_percent_of_their_mean_size": 16.1}, "B2GP-PLYP-D3(BJ) against ωB97M-V": {"on_each_member's_sign": {"agree": 13, "disagree": 0}, "on_each_pair's_order": {"agree": 73, "disagree": 0, "too_close_to_tell": 5}, "mean_difference": 0.679, "mean_absolute_difference_as_percent_of_the_mean_size": 7.8, "mean_absolute_difference_in_changes_between_members_as_percent_of_their_mean_size": 12.8}}}, {"quantity": "the threshold at 0 K of dissociative attachment, with the electron on what remains, in eV", "methods_and_checks": ["A threshold is the least energy that an electron has to bring for the parts at rest, with no barrier or resonance calculated, and a negative one means that the step gives out energy. Single points in PySCF, in a triple-zeta basis with diffuse functions (quadruple zeta for CCSD(T)), on ωB97X-D3(BJ) structures, with a shared spin–orbit shift and, unless the value is vertical, zero-point energy. A member may never have been made. Each ion has the lowest form that any start reached. Other isomers weren't searched for, and may lie lower. Thresholds of attachment aren't checked against measurements."], "members": [{"member": "e⁻ + Mo(C2H4)(CO)5 → Mo(C2H4)(CO)4⁻ + CO (L = C2H4, ethylene)", "ωB97M-V": -0.06, "PBE0-D3(BJ)": -0.13, "r²SCAN-D4": -0.2, "B2GP-PLYP-D3(BJ)": -0.1}, {"member": "e⁻ + Mo(vtms)(CO)5 → Mo(vtms)(CO)4⁻ + CO (L = vtms, vinyltrimethylsilane)", "ωB97M-V": -0.21, "PBE0-D3(BJ)": -0.3, "r²SCAN-D4": -0.34, "B2GP-PLYP-D3(BJ)": -0.28}, {"member": "e⁻ + Mo(C2Me2)(CO)5 → Mo(C2Me2)(CO)4⁻ + CO (L = C2Me2, 2-butyne)", "ωB97M-V": 0.13, "PBE0-D3(BJ)": 0.07, "r²SCAN-D4": 0.06, "B2GP-PLYP-D3(BJ)": 0.26}, {"member": "e⁻ + Mo(CO)6 → Mo(CO)5⁻ + CO (L = CO, carbonyl)", "ωB97M-V": -0.2, "PBE0-D3(BJ)": -0.27, "r²SCAN-D4": -0.39, "B2GP-PLYP-D3(BJ)": -0.19}, {"member": "e⁻ + Mo(CO)5(N2) → Mo(CO)4(N2)⁻ + CO (L = N2, dinitrogen)", "ωB97M-V": -0.04, "PBE0-D3(BJ)": -0.16, "r²SCAN-D4": -0.3, "B2GP-PLYP-D3(BJ)": -0.07}, {"member": "e⁻ + Mo(CO)5(CNMe) → Mo(CO)4(CNMe)⁻ + CO (L = CNMe, methyl isocyanide)", "ωB97M-V": 0.3, "PBE0-D3(BJ)": 0.23, "r²SCAN-D4": 0.07, "B2GP-PLYP-D3(BJ)": 0.29}, {"member": "e⁻ + Mo(CO)5(PF3) → Mo(CO)4(PF3)⁻ + CO (L = PF3, trifluorophosphine)", "ωB97M-V": -0.4, "PBE0-D3(BJ)": -0.38, "r²SCAN-D4": -0.49, "B2GP-PLYP-D3(BJ)": -0.36}, {"member": "e⁻ + Mo(CO)5(PH3) → Mo(CO)4(PH3)⁻ + CO (L = PH3, phosphine)", "ωB97M-V": 0.18, "PBE0-D3(BJ)": 0.18, "r²SCAN-D4": 0.05, "B2GP-PLYP-D3(BJ)": 0.22}, {"member": "e⁻ + Mo(CO)5(PMe3) → Mo(CO)4(PMe3)⁻ + CO (L = PMe3, trimethylphosphine)", "ωB97M-V": 0.37, "PBE0-D3(BJ)": 0.39, "r²SCAN-D4": 0.27, "B2GP-PLYP-D3(BJ)": 0.4}, {"member": "e⁻ + Mo(CO)5(NMe3) → Mo(CO)4(NMe3)⁻ + CO (L = NMe3, trimethylamine)", "ωB97M-V": 0.44, "PBE0-D3(BJ)": 0.43, "r²SCAN-D4": 0.33, "B2GP-PLYP-D3(BJ)": 0.47}, {"member": "e⁻ + Mo(CO)5(py) → Mo(CO)4(py)⁻ + CO (L = py, pyridine)", "ωB97M-V": 0.5, "PBE0-D3(BJ)": 0.38, "r²SCAN-D4": 0.21, "B2GP-PLYP-D3(BJ)": 0.48}, {"member": "e⁻ + Mo(CO)5(OH2) → Mo(CO)4(OH2)⁻ + CO (L = OH2, aqua)", "ωB97M-V": 0.33, "PBE0-D3(BJ)": 0.31, "r²SCAN-D4": 0.23, "B2GP-PLYP-D3(BJ)": 0.37}, {"member": "e⁻ + Mo(CO)5(SMe2) → Mo(CO)4(SMe2)⁻ (rearranged) + CO (L = SMe2, dimethyl sulfide)", "note": "Mo(CO)4(SMe2)⁻ has 1 stretched or broken C–S bond (3.55 Å) and 1 new Mo–C contact at a bonding distance (2.30 Å). So this value isn't comparable with an intact ion's. That form came from a start with a ligand already split, which anions with most other ligands didn't have.", "ωB97M-V": -0.23, "PBE0-D3(BJ)": 0.02, "r²SCAN-D4": -0.14, "B2GP-PLYP-D3(BJ)": 0.04}], "agreement": {"margin": 0.05, "all methods": {"on_each_member's_sign": {"agree": 10, "disagree": 0, "too_close_to_tell": 3}, "on_each_pair's_order": {"agree": 61, "disagree": 4, "too_close_to_tell": 13}}, "PBE0-D3(BJ) against ωB97M-V": {"on_each_member's_sign": {"agree": 11, "disagree": 0, "too_close_to_tell": 2}, "on_each_pair's_order": {"agree": 64, "disagree": 2, "too_close_to_tell": 12}, "mean_difference": -0.0262, "mean_absolute_difference_as_percent_of_the_mean_size": 27.1, "mean_absolute_difference_in_changes_between_members_as_percent_of_their_mean_size": 27.5}, "r²SCAN-D4 against ωB97M-V": {"on_each_member's_sign": {"agree": 11, "disagree": 0, "too_close_to_tell": 2}, "on_each_pair's_order": {"agree": 63, "disagree": 4, "too_close_to_tell": 11}, "mean_difference": -0.135, "mean_absolute_difference_as_percent_of_the_mean_size": 56.9, "mean_absolute_difference_in_changes_between_members_as_percent_of_their_mean_size": 30.6}, "B2GP-PLYP-D3(BJ) against ωB97M-V": {"on_each_member's_sign": {"agree": 11, "disagree": 0, "too_close_to_tell": 2}, "on_each_pair's_order": {"agree": 67, "disagree": 2, "too_close_to_tell": 9}, "mean_difference": 0.0323, "mean_absolute_difference_as_percent_of_the_mean_size": 22.4, "mean_absolute_difference_in_changes_between_members_as_percent_of_their_mean_size": 25.5}}}]}